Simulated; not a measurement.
{"series": "on AlN(10-10), with one NH₂ on each top Al and one H on each top N: first AlMe₂(OiPr) monomer binds at N–H and loses Me as CH₄; and in this step HY replaces the grafted group's Me with Y, releasing CH₄", "what_changes": "the molecule HY", "about": "These values are gathered from the members' own records, and the series may have further members that aren't given here. A pair of members is compared in the methods that have both. The methods disagree on it if two put it in opposite orders, each by more than any stated margin, and it's otherwise too close to tell if one is within that margin. Signs are counted likewise. A percentage is null where the mean size is within the margin. Agreement between methods doesn't show that they're right.", "quantities": [{"quantity": "the barrier from the lowest earlier minimum on the surface to the saddle, in eV"}, {"quantity": "the largest rise on the whole way from the reactants to the products, any desorption included, in eV"}, {"quantity": "the saddle's energy from the gas, in eV"}, {"quantity": "the adsorption energy, in eV", "methods_and_checks": ["Plane-wave PAW DFT on slabs in the DFT code, with no zero-point terms. A learned potential proposed the structures, r²SCAN+rVV10 converged them, and any other method is a single point on those. This sort of step missed our check against measurements. Against 4 measured apparent activation energies, of silanes with silica's OH and of water with Al–CH₃, with zero-point terms added, r²SCAN+rVV10 was off by 0.27 eV on average (31% of their mean size), and too low in 2. On the same structures the error was 0.26 eV (30%) in HSE06-D3(BJ), 0.28 eV (33%) in rev-vdW-DF2, 0.48 eV (56%) in RPBE. Of 5 differences over 0.3 eV between those cases, r²SCAN+rVV10 had the right sign in 3, and was off by 0.45 eV (55%) on average. One reference was measured in supercritical CO₂, and one is our slope through two measured rates. No barrier of a metal precursor, or on a nitride, was checked. As a rough test of energies, one molecule's ligand exchanges in r²SCAN+rVV10 released this share of a whole cycle's measured heat, which includes the film's condensation: 72% for Al₂O₃. RPBE has no dispersion term, so can put a state that dispersion binds, as it does a large adsorbed molecule, far too high. The methods' agreement is therefore also counted without it."], "members": [{"member": "NH₃", "note": "Its own record lists a doubt.", "r²SCAN+rVV10": -0.42, "HSE06-D3(BJ)": -0.42, "rev-vdW-DF2": -0.38, "RPBE": -0.02, "ωB97M-V": -0.4}, {"member": "N₂H₄", "note": "Its own record lists a doubt.", "r²SCAN+rVV10": -0.58, "HSE06-D3(BJ)": -0.57, "rev-vdW-DF2": -0.52, "RPBE": 0.04, "ωB97M-V": -0.56}], "agreement": {"margin": 0.03, "all methods but RPBE": {"on_each_member's_sign": {"agree": 2, "disagree": 0}, "on_each_pair's_order": {"agree": 1, "disagree": 0}}, "all methods": {"on_each_member's_sign": {"agree": 0, "disagree": 1, "too_close_to_tell": 1}, "on_each_pair's_order": {"agree": 0, "disagree": 1}}, "HSE06-D3(BJ) against r²SCAN+rVV10": {"on_each_member's_sign": {"agree": 2, "disagree": 0}, "on_each_pair's_order": {"agree": 1, "disagree": 0}, "mean_difference": 0.005, "mean_absolute_difference_as_percent_of_the_mean_size": 1.0, "mean_absolute_difference_in_changes_between_members_as_percent_of_their_mean_size": 6.3}, "rev-vdW-DF2 against r²SCAN+rVV10": {"on_each_member's_sign": {"agree": 2, "disagree": 0}, "on_each_pair's_order": {"agree": 1, "disagree": 0}, "mean_difference": 0.05, "mean_absolute_difference_as_percent_of_the_mean_size": 10.0, "mean_absolute_difference_in_changes_between_members_as_percent_of_their_mean_size": 12.5}, "ωB97M-V against r²SCAN+rVV10": {"on_each_member's_sign": {"agree": 2, "disagree": 0}, "on_each_pair's_order": {"agree": 1, "disagree": 0}, "mean_difference": 0.02, "mean_absolute_difference_as_percent_of_the_mean_size": 4.0, "mean_absolute_difference_in_changes_between_members_as_percent_of_their_mean_size": 0.0}, "RPBE against r²SCAN+rVV10": {"on_each_member's_sign": {"agree": 0, "disagree": 1, "too_close_to_tell": 1}, "on_each_pair's_order": {"agree": 0, "disagree": 1}, "mean_difference": 0.51, "mean_absolute_difference_as_percent_of_the_mean_size": 102.0, "mean_absolute_difference_in_changes_between_members_as_percent_of_their_mean_size": 137.5}}}, {"quantity": "the reaction energy, in eV", "methods_and_checks": ["Plane-wave PAW DFT on slabs in the DFT code, with no zero-point terms. A learned potential proposed the structures, r²SCAN+rVV10 converged them, and any other method is a single point on those. This sort of step missed our check against measurements. Against 4 measured apparent activation energies, of silanes with silica's OH and of water with Al–CH₃, with zero-point terms added, r²SCAN+rVV10 was off by 0.27 eV on average (31% of their mean size), and too low in 2. On the same structures the error was 0.26 eV (30%) in HSE06-D3(BJ), 0.28 eV (33%) in rev-vdW-DF2, 0.48 eV (56%) in RPBE. Of 5 differences over 0.3 eV between those cases, r²SCAN+rVV10 had the right sign in 3, and was off by 0.45 eV (55%) on average. One reference was measured in supercritical CO₂, and one is our slope through two measured rates. No barrier of a metal precursor, or on a nitride, was checked. As a rough test of energies, one molecule's ligand exchanges in r²SCAN+rVV10 released this share of a whole cycle's measured heat, which includes the film's condensation: 72% for Al₂O₃. RPBE has no dispersion term, so can put a state that dispersion binds, as it does a large adsorbed molecule, far too high. The methods' agreement is therefore also counted without it."], "members": [{"member": "NH₃", "note": "Its own record lists a doubt.", "r²SCAN+rVV10": -1.11, "HSE06-D3(BJ)": -1.05, "rev-vdW-DF2": -1.07, "RPBE": -1.05, "ωB97M-V": -1.06}, {"member": "N₂H₄", "note": "Its own record lists a doubt.", "r²SCAN+rVV10": -1.17, "HSE06-D3(BJ)": -1.08, "rev-vdW-DF2": -1.11, "RPBE": -0.95, "ωB97M-V": -1.09}], "agreement": {"margin": 0.03, "all methods but RPBE": {"on_each_member's_sign": {"agree": 2, "disagree": 0}, "on_each_pair's_order": {"agree": 0, "disagree": 0, "too_close_to_tell": 1}}, "all methods": {"on_each_member's_sign": {"agree": 2, "disagree": 0}, "on_each_pair's_order": {"agree": 0, "disagree": 1}}, "HSE06-D3(BJ) against r²SCAN+rVV10": {"on_each_member's_sign": {"agree": 2, "disagree": 0}, "on_each_pair's_order": {"agree": 0, "disagree": 0, "too_close_to_tell": 1}, "mean_difference": 0.075, "mean_absolute_difference_as_percent_of_the_mean_size": 6.6, "mean_absolute_difference_in_changes_between_members_as_percent_of_their_mean_size": 50.0}, "rev-vdW-DF2 against r²SCAN+rVV10": {"on_each_member's_sign": {"agree": 2, "disagree": 0}, "on_each_pair's_order": {"agree": 1, "disagree": 0}, "mean_difference": 0.05, "mean_absolute_difference_as_percent_of_the_mean_size": 4.4, "mean_absolute_difference_in_changes_between_members_as_percent_of_their_mean_size": 33.3}, "ωB97M-V against r²SCAN+rVV10": {"on_each_member's_sign": {"agree": 2, "disagree": 0}, "on_each_pair's_order": {"agree": 0, "disagree": 0, "too_close_to_tell": 1}, "mean_difference": 0.065, "mean_absolute_difference_as_percent_of_the_mean_size": 5.7, "mean_absolute_difference_in_changes_between_members_as_percent_of_their_mean_size": 50.0}, "RPBE against r²SCAN+rVV10": {"on_each_member's_sign": {"agree": 2, "disagree": 0}, "on_each_pair's_order": {"agree": 0, "disagree": 1}, "mean_difference": 0.14, "mean_absolute_difference_as_percent_of_the_mean_size": 12.3, "mean_absolute_difference_in_changes_between_members_as_percent_of_their_mean_size": 266.7}}}]}